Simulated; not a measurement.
{"formula": "Y2MoSiO8", "space_group": "I-4", "property": "second-order optical susceptibility", "method": {"name": "r²SCAN perturbation theory to third order, for the electrons at low frequency with the ions held", "program": "The DFT code, with our own scripts for the figures over directions", "known_error": "In our tests on 17 crystals with gaps over 1.5 eV in r²SCAN, a main entry was typically 15% from the one measured with infrared light and at worst 3 times it, in NaNO₂, and small entries were far rougher."}, "notes": ["The response has local fields but no excitons, and keeps r²SCAN's own gap, which is about 2.7 eV on its k-mesh, though a mesh can miss the band edges.", "d is half of χ⁽²⁾, in Voigt's notation with x, y and z along a, b and c. Symmetry, and Kleinman's at low frequency, gives the entries that aren't listed, and all change sign in the inverted crystal.", "A powder's d is Kurtz and Perry's root mean square over orientations, which ignores phase matching. The largest d is a size, without its sign.", "The remaining notes are on the crystal's structure and ground state.", "The gap in r²SCAN is typically 20 to 30% too narrow, by our tests."], "caution": "The crystal's structure or ground state is in some doubt; see the notes after the results.", "values": {"powder_d_pm_per_V": 4.07, "largest_d_with_pump_and_harmonic_polarised_alike_pm_per_V": 5.56, "light_polarised_for_that_d": "at θ = 55° from z and φ = −25° from x", "d_pm_per_V": {"d14": 3.71, "d31": -3.06}, "refractive_indices_for_light_polarised": {"across c": 2.102, "along c": 2.016}, "miller_ratio_pm_per_V": 0.113}, "structure": {"cell": {"a": 5.032, "c": 11.001}, "sites": [["Y", "2a", 0, 0, 0], ["Y", "2c", 0, 0.5, 0.25], ["Mo", "2b", 0, 0, 0.5], ["Si", "2d", 0, 0.5, 0.75], ["O", "8g", 0.1493, 0.2674, 0.4195], ["O", "8g", 0.1564, 0.7283, 0.8323]], "relaxed_in": "r²SCAN", "starting_structure": "a guess, made by putting other elements into another crystal's structure, and relaxing or resizing it with learned potentials"}, "ground_state": {"method": "r²SCAN", "program": "dft", "energy_above_hull_meV_per_atom": 0, "magnetic_order": "none"}, "notes_on_the_results": {"notes": ["Miller's ratio is the powder's d over the cube of the mean linear susceptibility. The run bounds its own numerical error at 0.01 pm/V in an entry of d.", "The remaining notes are on the crystal's structure and ground state.", "In a separate calculation of its elastic constants at 0 K, a strain lowered the structure's energy, so it came out mechanically unstable. These values are for it undistorted."]}, "run_times": {"this_property": ["r²SCAN DFPT Raman tensors and χ⁽²⁾ with their ground state (12 atoms, 5×5×5 k-mesh, further k-points of its own for the field's response): 59 s on 16 vCPUs (Intel Xeon)."]}}